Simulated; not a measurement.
{"formula": "FePt3O8", "space_group": "P6_3mc", "property": "lattice thermal conductivity", "of": {"temperature_K": 300}, "method": {"name": "the phonons' Boltzmann equation with three-phonon, four-phonon and isotope scattering but none by electrons or spins, and wave-like tunnelling between branches, on forces from r²SCAN", "program": "The DFT code, phono3py 4.13 and FourPhonon 1.3, with our own scripts for the force constants", "known_error": "In our test on six metals, against the lattice's part in published calculations that have the electrons' scattering, three came within 15% and three were about 2 to 4 times too high, and four carbides and nitrides that we checked for their high values were 4 to 9 times too high."}, "notes": ["The conductivity is a mean over directions, for the perfect lattice as it is at 0 K, whether or not that survives to this temperature.", "The force constants were fitted to the forces in 58 randomly displaced supercells, without the long-range forces of Born charges, which need a gap.", "The forces are those of the ferromagnetic state that was calculated, at 0 K. Heat that the spins carry is left out, and so is their scattering of phonons. That scattering would lower the lattice's part, above all where the spins are disordered.", "In r²SCAN the crystal has no gap, or one of under 0.1 eV. Heat that electrons carry, which is most of a good metal's, is left out, and so is their scattering of phonons. In our test, InAs, InSb and black phosphorus, whose calculated gaps are under 0.1 eV, came within 13% of their measured conductivities. Cu, TiC and θ-TaN came within 15% of the lattice's part in published calculations that have that scattering, but W was 4 times as high. Al was about 2 to 3.5 times as high as published even without it. TiN, HfN, TaC and NbC, which were checked for their high values, were 4 to 9 times as high as published lattice parts.", "The strongest bonds set the cubic forces' share, which says little of a loosely held atom.", "The carriers' medians are weighted by the heat that each mode carries, and that of the free path needn't be the product of the other two. These medians follow whichever modes still carry the heat, so more scattering can raise them.", "The carriers' speed along a direction is only its part that way, and the figures that name no direction are of the mean.", "Branches are counted from the lowest at each wavevector.", "The phonons' mesh has 245 wavevectors, and a listed mode's share of the heat is that of all its equivalent wavevectors together. The modes nearest Γ also stand for the longer waves that the mesh misses, so their shares, and those of the lowest frequencies, depend on the mesh.", "Tunnelling between branches is in the conductivity, and is left out of the shares of the heat and of the medians.", "The crystal is taken as perfectly ordered, and any mixing of its elements on one kind of site, as in a solid solution, would usually lower the conductivity, and greatly if their masses differ widely.", "The heat capacity and the diffusivity too are the vibrations' alone.", "The supercells' electrons are smeared by 0.2 eV, which weakens any anomaly that comes from the Fermi surface.", "Wavevectors q are in the reciprocal axes of the conventional cell.", "The values leave out spin–orbit coupling.", "The remaining notes are on the crystal's structure and ground state.", "Without a U, r²SCAN can turn an insulating oxide or halide with moments into a metal.", "r²SCAN can give a metal moments that are too large, or that the real one lacks, and can choose the wrong order."], "caution": "The crystal's structure or ground state is in some doubt; see the notes after the results.", "values": {"conductivity_W_per_m_K": 19, "conductivity_by_axis_W_per_m_K": {"a": 24, "b": 24, "c": 9.2}, "isotopically_pure_conductivity_W_per_m_K": 20, "conductivity_in_100_nm_grains_W_per_m_K": 8.4, "conductivity_by_axis_within_one_100_nm_grain_W_per_m_K": {"a": 11, "b": 11, "c": 3.5}, "frequency_below_which_heat_is_carried_in_100_nm_grains_cm-1": {"50%": 82, "90%": 170}, "percent_of_heat_by_the_lowest_three_branches_in_100_nm_grains": 48, "lattice_thermal_diffusivity_mm2_per_s": 7.5, "isochoric_heat_capacity_MJ_per_m3_K": 2.59, "heat_carriers": {"median_free_path_nm": 140, "median_speed_km_per_s": 2.8, "median_lifetime_ps": 33, "percent_of_heat_capacity_that_carries_half_the_heat": 0.83}, "heat_carriers_along_the_best_direction": {"median_speed_km_per_s": 2.4, "median_lifetime_ps": 33, "percent_of_heat_capacity_that_carries_half_the_heat": 0.52}, "heat_carriers_along_the_worst_direction": {"median_speed_km_per_s": 1.7, "median_lifetime_ps": 70, "percent_of_heat_capacity_that_carries_half_the_heat": 0.25}, "frequency_below_which_heat_is_carried_cm-1": {"50%": 56, "90%": 136}, "percent_of_heat_by_frequency_cm-1": {"0 to 40": 25, "40 to 60": 31, "60 to 80": 12, "80 to 100": 13, "100 to 120": 7, "120 to 140": 3, "140 to 160": 3, "160 to 180": 4, "over 180": 3}, "percent_of_heat_by_branch": {"1": 20, "2": 26, "3": 21, "4": 4, "5": 13, "6": 3, "7 to 72": 13}, "modes_that_carry_the_most_heat": [{"branch": 3, "at": "q = (1/7, 0, 0)", "equivalent_wavevectors": 6, "frequency_cm-1": 50, "speed_km_per_s": 5.5, "lifetime_ps": 96, "percent_of_heat": 10.3}, {"branch": 2, "at": "q = (1/7, 0, 0)", "equivalent_wavevectors": 6, "frequency_cm-1": 28, "speed_km_per_s": 3.1, "lifetime_ps": 210, "percent_of_heat": 7.0}, {"branch": 1, "at": "q = (1/7, 0, 1/5)", "equivalent_wavevectors": 12, "frequency_cm-1": 28, "speed_km_per_s": 2.4, "lifetime_ps": 150, "percent_of_heat": 5.0}, {"branch": 3, "at": "q = (1/7, 0, 1/5)", "equivalent_wavevectors": 12, "frequency_cm-1": 57, "speed_km_per_s": 4.9, "lifetime_ps": 33, "percent_of_heat": 4.7}, {"branch": 2, "at": "q = (1/7, 0, 1/5)", "equivalent_wavevectors": 12, "frequency_cm-1": 33, "speed_km_per_s": 2.9, "lifetime_ps": 96, "percent_of_heat": 4.6}, {"branch": 1, "at": "q = (1/7, 0, 0)", "equivalent_wavevectors": 6, "frequency_cm-1": 22, "speed_km_per_s": 2.5, "lifetime_ps": 120, "percent_of_heat": 2.9}, {"branch": 2, "at": "q = (1/7, 1/7, 0)", "equivalent_wavevectors": 6, "frequency_cm-1": 49, "speed_km_per_s": 3.3, "lifetime_ps": 93, "percent_of_heat": 2.6}, {"branch": 5, "at": "q = (2/7, 0, 1/5)", "equivalent_wavevectors": 12, "frequency_cm-1": 100, "speed_km_per_s": 4.7, "lifetime_ps": 26, "percent_of_heat": 2.6}], "heat_capacity_weighted_anharmonic_linewidth_percent_of_frequency": 1.0, "cubic_forces_at_classical_thermal_displacements_percent_of_harmonic": 12, "four_phonon_percent_of_heat_carrying_phonons_scattering": 2, "tunnelling_percent_of_conductivity": 2}, "structure": {"cell": {"a": 6.112, "c": 8.683}, "sites": [["Fe", "2b", "1/3", "2/3", 0], ["Pt", "6c", 0.1678, 0.8322, 0.2964], ["O", "2a", 0, 0, 0.1852], ["O", "2b", "1/3", "2/3", 0.4096], ["O", "6c", 0.1625, 0.8375, 0.9113], ["O", "6c", 0.4769, 0.5231, 0.1676]], "relaxed_in": "r²SCAN", "starting_structure": "a calculated one from the Alexandria database"}, "ground_state": {"method": "r²SCAN", "program": "dft", "energy_above_hull_meV_per_atom": 94, "magnetic_order": "ferromagnetic"}, "notes_on_the_results": {"notes": ["The conductivity would be 2% higher without four-phonon scattering, and unchanged in the relaxation-time approximation.", "Our own correction for the longest sound waves, which phono3py's mesh samples poorly, gives 17% of the conductivity.", "The grains' walls are taken to scatter every phonon. The conductivity in grains includes 0.31 W/(m K) of tunnelling, which was calculated again with the walls' scattering added to the modes' widths. The values by axis within one grain include tunnelling.", "By the fitted force constants, the lowest optical mode at Γ is 64 cm⁻¹, moving the atoms mostly perpendicular to c, with 83% of its kinetic energy on Pt and 14% on O; and the lowest mode of the waves that double the cell, at A, is 44 cm⁻¹, moving the atoms mostly perpendicular to c, with 79% of its kinetic energy on Pt and 16% on O. A mode can be low because its atoms are heavy, so these shares needn't show which atom is held most loosely.", "A separate calculation of its harmonic spectrum, by frozen waves, found no imaginary mode at its own wavevectors.", "The remaining notes are on the crystal's structure and ground state.", "The Fe ions lie on a symmetry axis and, by a rough count from the net moment, may have their d level partly filled. Uniform strains that split it led to no clearly lower state, but no run started from a Jahn–Teller distortion that alternates from ion to ion. So r²SCAN could have missed a gap that needs such a distortion, or an order of the orbitals or charges."]}, "run_times": {"this_property": ["Drawing of randomly displaced supercells: 2 s on 4 vCPUs (Intel Xeon).", "r²SCAN single point, 62 runs (spin-polarised): from 53 s (72 atoms, 3×3×3 k-mesh) to 6.5 min (72 atoms, 4×4×4 k-mesh) on 16 vCPUs, summing to 2.4 h.", "phono3py and FourPhonon, phonon Boltzmann transport with three-phonon scattering and randomly sampled four-phonon processes, after a fit of force constants to given forces (24 atoms, 245 three-phonon q-points): 6.8 min on 16 vCPUs (AMD EPYC).", "Together these used 40 vCPU-hours."]}}